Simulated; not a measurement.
{"formula": "ZrCuGeAs", "space_group": "P4/nmm", "property": "shifts of the vibrations at Γ with pressure", "method": {"name": "harmonic modes at Γ, from force constants by perturbation theory in r²SCAN, in cells with 2% less and more volume, with the shape and atoms relaxed", "program": "The DFT code, with our own scripts for the modes and their slopes", "known_error": "In our only test on a metal, Sb, the slope was nearly twice the measured one, while in 14 insulators without moments, half of 62 measured slopes, all under 10 cm⁻¹ per GPa, were met within 0.4."}, "notes": ["A Grüneisen parameter is −d ln ν/d ln V, and a slope is that times the frequency over the bulk modulus, both at zero pressure and 0 K.", "In our tests, two codes' Grüneisen parameters differed by up to 0.15 for lines above 170 cm⁻¹, and mostly by up to 0.4 for those from 90 to 150, and none under 90 was compared. For a line near 90 cm⁻¹ that pressure softens fast, they were −5.9 and −4.4.", "In our tests on 20 non-magnetic metals in r²SCAN, 1.5 times the k-points along each axis changed the highest line's Grüneisen parameter by 3% or less in 18, and by 10 and 14% in the other two.", "The k-points can move a metal's low modes far: in our tests a denser mesh raised one by half in one metal, and made a large imaginary one real in another."], "caution": "Some of these results are doubtful; see the notes after them.", "structure": {"origin_choice": 2, "cell": {"a": 3.711, "c": 9.67}, "sites": [["Zr", "2c", 0.25, 0.25, 0.2733], ["Cu", "2a", 0.75, 0.25, 0], ["Ge", "2b", 0.75, 0.25, 0.5], ["As", "2c", 0.25, 0.25, 0.8263]], "relaxed_in": "r²SCAN", "starting_structure": "a calculated one from the Materials Project"}, "values": {"highest_mode_slope_cm-1_per_GPa": 3.1, "highest_mode_gruneisen_parameter": 1.64, "least_gruneisen_parameter_of_modes_from_50_cm-1": 1.25, "modes": [{"frequency_cm-1": 88, "symmetry": "Eu", "allowed_in": "infrared", "gruneisen_parameter": 2.6, "slope_cm-1_per_GPa": 1.8, "kinetic_energy_and_motion": "Cu 60%, Ge 35%"}, {"frequency_cm-1": 93, "symmetry": "Eg", "allowed_in": "Raman", "gruneisen_parameter": 1.6, "slope_cm-1_per_GPa": 1.2, "kinetic_energy_and_motion": "Zr 52%, As 40%"}, {"frequency_cm-1": 128, "symmetry": "Eu", "allowed_in": "infrared", "gruneisen_parameter": 2.0, "slope_cm-1_per_GPa": 2.0, "kinetic_energy_and_motion": "Ge 40%, Zr 25%, As 19%"}, {"frequency_cm-1": 130, "symmetry": "B1g", "allowed_in": "Raman", "gruneisen_parameter": 2.8, "slope_cm-1_per_GPa": 2.9, "kinetic_energy_and_motion": "Cu 100%; stretches Cu–As"}, {"frequency_cm-1": 134, "symmetry": "A2u", "allowed_in": "infrared", "gruneisen_parameter": 1.8, "slope_cm-1_per_GPa": 1.9, "kinetic_energy_and_motion": "Cu 38%, Ge 28%, Zr 17%"}, {"frequency_cm-1": 167, "symmetry": "Eg", "allowed_in": "Raman", "gruneisen_parameter": 2.4, "slope_cm-1_per_GPa": 3.2, "kinetic_energy_and_motion": "Cu 83%, Zr 16%"}, {"frequency_cm-1": 170, "symmetry": "A1g", "allowed_in": "Raman", "gruneisen_parameter": 1.69, "slope_cm-1_per_GPa": 2.3, "kinetic_energy_and_motion": "As 62%, Zr 38%; stretches Cu–As"}, {"frequency_cm-1": 171, "symmetry": "B1g", "allowed_in": "Raman", "gruneisen_parameter": 1.25, "slope_cm-1_per_GPa": 1.7, "kinetic_energy_and_motion": "Ge 100%"}, {"frequency_cm-1": 197, "symmetry": "Eg", "allowed_in": "Raman", "gruneisen_parameter": 2.02, "slope_cm-1_per_GPa": 3.2, "kinetic_energy_and_motion": "Ge 99%; stretches Ge–Ge"}, {"frequency_cm-1": 198, "symmetry": "A2u", "allowed_in": "infrared", "gruneisen_parameter": 1.94, "slope_cm-1_per_GPa": 3.1, "kinetic_energy_and_motion": "As 58%, Cu 38%; stretches Cu–As"}, {"frequency_cm-1": 213, "symmetry": "A1g", "allowed_in": "Raman", "gruneisen_parameter": 1.49, "slope_cm-1_per_GPa": 2.5, "kinetic_energy_and_motion": "Zr 62%, As 38%"}, {"frequency_cm-1": 218, "symmetry": "Eu", "allowed_in": "infrared", "gruneisen_parameter": 2.28, "slope_cm-1_per_GPa": 4.0, "kinetic_energy_and_motion": "As 55%, Zr 41%"}, {"frequency_cm-1": 229, "symmetry": "Eg", "allowed_in": "Raman", "gruneisen_parameter": 2.22, "slope_cm-1_per_GPa": 4.1, "kinetic_energy_and_motion": "As 60%, Zr 32%; stretches Cu–As"}, {"frequency_cm-1": 234, "symmetry": "A2u", "allowed_in": "infrared", "gruneisen_parameter": 1.64, "slope_cm-1_per_GPa": 3.1, "kinetic_energy_and_motion": "Zr 50%, Ge 48%"}], "bulk_modulus_GPa": 125, "percent_change_of_axes_for_1_percent_of_volume": {"a": 0.29, "c": 0.42}}, "ground_state": {"method": "r²SCAN", "program": "dft", "energy_above_hull_meV_per_atom": 2, "magnetic_order": "none"}, "notes_on_the_results": {"notes": ["If it's really a metal, free electrons largely hide the infrared lines.", "A separate calculation of its harmonic spectrum, by frozen waves, found no imaginary mode at its own wavevectors."]}, "run_times": {"this_property": ["r²SCAN relaxation in a fixed cell, 5 runs (8 atoms, 845 k-points): from 8 s (1 step) to 14 s (4 steps) on 16 vCPUs, summing to 57 s.", "r²SCAN DFPT Γ-point phonons with their ground state, 3 runs (8 atoms, 845 k-points): 6.5 to 9.5 min each on 16 vCPUs, summing to 23 min.", "Together these used 6.4 vCPU-hours."]}}